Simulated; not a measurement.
{"formula": "Y3InSe2", "space_group": "Immm", "property": "optical response and colour of a metal", "method": {"name": "r²SCAN+rVV10", "program": "dft", "known_error": "In our tests on 21 metals, its reflectance near 633 nm missed the measured one by 4 percentage points in the median, but by 19 to 28 in copper, TiN and AuAl₂, and in an earlier test by 38 in VN."}, "notes": ["The spectrum is that of independent particles, without local fields or spin–orbit coupling. The free electrons' damping isn't calculated, but taken as 0.1 eV. The transitions between bands are smeared by 0.1 eV, and their lifetimes, which would smooth peaks and dips, are left out.", "A reflectance is a flat surface's at normal incidence, and the colour is that of its mirror reflection in daylight. They and ε are means over polarisations. The film is free-standing and has that mean ε, and the sunlight is AM1.5G. The sphere is far smaller than the wavelength, and a value for a range is a mean over photon energy.", "The lowest plasmon is taken as the first energy at which ε₁ rises through zero with an ε₂ under 2, or under 5 if that zero is sharp. The strongest peak of energy loss can lie far higher. Over 8 eV ε₁ often grazes zero, so the plasmon can be many eV wide, and another zero could have counted. Its energy hasn't been tested against measurement."], "structure": {"cell": {"a": 4.02, "b": 5.93, "c": 12.911}, "sites": [["Y", "2a", 0, 0, 0], ["Y", "4i", 0, 0, 0.3251], ["In", "2d", 0.5, 0, 0.5], ["Se", "4j", 0.5, 0, 0.1658]], "relaxed_in": "r²SCAN+rVV10", "starting_structure": "a calculated one from the Alexandria database"}, "values": {"unscreened_plasma_energy_of_free_electrons_eV": 2.88, "least_unscreened_plasma_energy_over_polarisations_eV": 2.58, "polarisation_of_plasmon_and_onset": "along b", "lowest_plasmon_eV": 13.79, "interband_onset_eV": null, "reflectance_percent": {"450 nm": 37, "550 nm": 42, "633 nm": 43, "650 nm": 43}, "permittivity_at_633_nm": {"ε1": 1.6, "ε2": 12}, "interband_ε2": {"0.5 eV": 18, "0.75 eV": 26, "1 eV": 23, "1.25 eV": 20, "1.5 eV": 14, "2 eV": 11, "3 eV": 7.9, "5 eV": 5.3}, "colour_CIELAB": {"L*": 70, "a*": 0, "b*": 5, "C*": 5}, "sunlight_absorbed_by_an_opaque_piece_percent": 54, "daylight_through_a_10_nm_film_percent": 38, "width_of_hyperbolic_range_eV": 0.0, "absorption_of_a_small_sphere_in_water_um2_per_um3": {"400 to 700 nm": 22, "700 to 1350 nm": 7.6}, "mean_interband_ε2_from_800_to_2500_nm": 21}, "ground_state": {"method": "r²SCAN+rVV10", "program": "dft", "energy_above_hull_meV_per_atom": 12, "magnetic_order": "none"}, "notes_on_the_results": {"notes": ["The free electrons' plasma energy is 2.88 eV (2.9 along a, 3.1 along b and 2.6 along c). The plasmon is given for light polarised along b, where the crystal conducts best. That polarisation's ε₁ first rises through zero at 0.74 eV, but with an ε₂ of 18 that is too damped to count as a plasmon. The lowest zero that is sharp, or has little loss, is the plasmon at 13.79 eV.", "Up to 8 eV, the mean ε₂ of the transitions between bands has local peaks of 26 at 0.8 eV and 6.4 at 6.2 eV. For light polarised along b, the ε₂ of the transitions between bands is already over 1 at 0.3 eV, the lowest energy that is looked at, so no onset is given. A clear window, in which it stays under 1 just above the plasmon, is looked for only where the plasmon lies under 5 eV.", "At 633 nm, depending on the polarisation, it reflects 41% along a, 43% along b and 44% along c, a contrast of 3 points.", "The absorption of a small sphere of it in water has no strong, clear peak between 0.5 and 5 eV, but rises to 50 μm² per μm³ by 5 eV. The sphere's plasmon needs ε₁ near −3.5 and a small ε₂.", "From 0.90 eV to 1.90 eV, ε₁ is negative for one polarisation and positive for another, and that is the widest of several such stretches. But to count as hyperbolic it has to be larger in size than ε₂ in both, and no such range is 0.05 eV wide. Within that stretch it comes nearest at 1.27 eV, where ε is −5.9 + 20i along a, 5.1 + 18i along b and −0.52 + 20i along c."]}, "run_times": {"this_property": ["r²SCAN+rVV10 single point with independent-particle optics (6 atoms, 432 k-points, 98 bands, k·p interpolation between the k-points): 60 s on 4 vCPUs (AMD EPYC)."]}}